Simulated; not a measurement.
{"formula": "WS2", "space_group": "P6_3/mmc", "property": "point defect", "of": {"defect": "Ta on W's site"}, "method": {"name": "DD-RSH-CAM supercell at one k-point, with the atoms relaxed from where r²SCAN+rVV10 left them after a search in PBEsol, and corrected for its size, with r²SCAN+rVV10's changes of energy in a larger supercell of 114 atoms", "program": "VASP 6.6.1, with our DFT code for the band gap and the permittivities, and pydefect 0.10.1 for the correction", "known_error": "Four deep acceptors' levels were 0.4 to 1.2 eV deeper than measured; those tests had no larger supercell and no relaxation in the hybrid."}, "notes": ["Charges from +1 to −1 were calculated, in a supercell of 54 atoms whose images lie 9.5 Å apart. There, at one mean-value k-point, away from Γ, VASP relaxed nine defect structures with PBEsol, and then, with r²SCAN+rVV10, the best at each charge that the defect held. A relaxation stops, often at its first step in the second functional, once it is predicted to gain under 4 meV more in the first or 8 meV in the second, and that gain is counted. One that runs out of steps may have up to 50 meV left. The size correction (after Kumagai and Oba) uses a static permittivity of 5.4 to 13.3 by axis.", "Where Ta has a partly filled d or f shell, its levels are less sure, since its starting structures and spins are r²SCAN's, and a hybrid too can misplace such a shell.", "Only the nearest neighbours are listed, so longer bonds may be left out.", "The remaining notes are on the crystal's structure and ground state.", "The gap in r²SCAN+rVV10 is typically 20 to 30% too narrow, by our tests."], "caution": "Some of these results are doubtful; see the notes after them.", "structure": {"cell": {"a": 3.17, "c": 12.492}, "sites": [["W", "2c", "1/3", "2/3", 0.25], ["S", "4f", "1/3", "2/3", 0.6249]], "relaxed_in": "r²SCAN+rVV10", "starting_structure": "a measured one from the Crystallography Open Database"}, "values": {"host_band_gap_eV": 1.62, "stable_charges": [0, -1], "transition_levels": [{"charges": "0/-1", "above_valence_band_eV": null, "below_conduction_band_eV": null}]}, "ground_state": {"method": "r²SCAN+rVV10", "program": "our DFT code", "energy_above_hull_meV_per_atom": 0, "magnetic_order": "none"}, "notes_on_the_results": {"notes": ["VASP then relaxed the perfect cell and three of the defect's structures in DD-RSH-CAM, on the same lattice but without dispersion forces. The perfect cell's atoms moved by up to 0.02 Å, which gained 0.17 eV, and the defect's structures were given the same moves beforehand. The valence-band top is the perfect cell's highest level, moved by r²SCAN's step from its k-point to the true top. The gap of 1.62 eV is DD-RSH-CAM's by our DFT code on r²SCAN's structure, plus the 0.01 eV by which relaxing widened it at the cell's k-point. These values leave out spin–orbit coupling, which narrows the ground state's gap by 0.05 eV. DD-RSH-CAM's share of exact exchange falls from 100% at short range to 9% at long range, which is the inverse of the crystal's electronic permittivity, and is half way between at 0.3 Å. Where a band edge is made of d levels whose shell isn't full, DD-RSH-CAM's gap can be far too wide: by 1 to 3 eV in the monoxides from MnO to NiO (Liu et al., 2020, J. Phys.: Condens. Matter 32, 015502). In our tests it is 0.7 eV too wide in TiO₂, whose shell is empty, and in LiCoO₂, whose cobalt has no moment, it is 6.5 eV where HSE06 gives 4.2.", "A carrier is widely spread in the hybrid. In so small a cell its exchange with itself and the size correction then make its level too deep, so that isn't settled. In our tests such acceptors came out 0.15 to 0.35 eV deeper than measured.", "With r²SCAN+rVV10, VASP also relaxed the states that are stable or nearly so in a larger supercell, of 114 atoms whose images lie 13.8 Å apart, and corrected them likewise. That changed their energies by −0.06 eV at 0 and −0.06 eV at −1. DD-RSH-CAM wasn't run in that cell, and its energies at those charges are given the same changes.", "As the Fermi level rises through the gap, the defect's charge goes from 0 to −1. (0/−1) isn't settled, and came out 0.23 eV above the valence-band top and 1.38 eV below the conduction-band bottom. No positive state was found to be stable in the gap (though the crossing (+1/0) lies only 0.16 eV inside the valence band).", "Counting from the valence-band top, the study from r²SCAN+rVV10's energies, in HSE06's gap of 1.6 eV, has (0/−1) shallow, about 0.094 eV from the valence-band top by a hydrogen-like model.", "At a charge of 0, with one unpaired electron, it has 6 S at 2.42 Å, where W had 6 S at 2.39 Å. At a charge of −1, it has 6 S at 2.43 Å, where W had 6 S at 2.39 Å.", "The defect's own relaxation in DD-RSH-CAM gained 0.00 eV at +1, 0.00 eV at 0 and 0.00 eV at −1. At a charge of 0 a carrier has a wide orbital, which in so small a cell gains up to 0.18 eV too much by exchange with itself, so it may be bound that much less.", "The following capture's numbers are only for information, and aren't settled, since its level isn't. At a charge of 0 the defect can capture an electron from the conduction-band bottom, which frees 1.38 eV. The atoms then move, by 0.6 amu^½ Å in mass-weighted distance, and give 0.01 eV to phonons, so the emission peaks at 1.37 eV. They relax too little within the cell for the phonons' energy to be told from noise, but by a classical estimate the band is 0.05 eV wide at half its height at 300 K. The two states' parabolas cross 47.1 eV up, which is the classical barrier to capture without light. Any error in DD-RSH-CAM's gap passes into these energies."]}, "run_times": {"this_property": ["Our DFT code, r²SCAN DFPT permittivity and Born charges with their ground state (6 atoms, 243 k-points, 243-point k-mesh for the density and further k-points of its own for the field's response): 30 s on 4 vCPUs (AMD EPYC).", "Our DFT code, RPA@r²SCAN dielectric matrix at one q-point with its ground state (6 atoms, 9 k-points, 976 empty bands, 150 eV screening cutoff): 7 s on 16 vCPUs (AMD EPYC).", "Our DFT code, DD-RSH-CAM single point (6 atoms, 243 k-points): 22 s on 16 vCPUs (AMD EPYC).", "Our DFT code, DD-RSH-CAM's screened stand-in single point with band energies (6 atoms, 243 k-points, bands at 4 k-points): 52 s on 16 vCPUs (AMD EPYC).", "Our DFT code, r²SCAN single point, 2 runs (6 atoms): 5 s (98 k-points) and 5 s (432 k-points) on 4 vCPUs (AMD EPYC).", "Our DFT code, r²SCAN single point with band energies, 4 runs (6 atoms): from 4 s (98 k-points, bands at 7 k-points) to 5 s (98 k-points, bands at 21 k-points) on 4 vCPUs (AMD EPYC), summing to 18 s.", "Our DFT code, HSE06 single point with band energies (6 atoms, 243 k-points, bands at 4 k-points): 33 s on 16 vCPUs (AMD EPYC).", "Our DFT code, r²SCAN DFPT Γ-point phonons, permittivity and Born charges with their ground state (6 atoms, 243 k-points, 243-point k-mesh for the density and further k-points of its own for the field's response): 18 s on 16 vCPUs (AMD EPYC).", "pydefect, finite-size charge corrections, 14 runs: 2 to 3 s each on 4 vCPUs (AMD EPYC), summing to 29 s.", "Its runs, timed or not, include those on the perfect crystal, and the semilocal search for the defect's structures."]}}